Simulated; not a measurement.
{"formula": "Rb2TlGe2Cl7", "space_group": "C2/m", "property": "relaxed structure and formation energy", "method": {"name": "r²SCAN+rVV10", "program": "our DFT code"}, "notes": ["A learned potential took the relaxation's first steps, and DFT finished it. No distortion of lower symmetry was looked for, except any that an order of spins or orbitals brings, so the crystal may be unstable against one.", "The values with spin–orbit coupling rest on a further run, with no atom moved. All the others leave it out. In our tests on six compounds, our DFT code and VASP differed by 0.01 eV per atom on average in the coupling's effect on the formation energy.", "The hull is built from a list of measured and predicted phases of these elements, in the same method. Most of those were relaxed by a learned potential and then loosely by DFT, which in a few left the potential's cell as it was.", "Without spin–orbit coupling, which lowers free atoms of Tl, Pb, Bi and Po, the cohesive energy is too high.", "A label such as Cl1 counts that element's sites, in the structure's order.", "The formation energy is relative to bcc Rb, hcp Tl, diamond Ge and Cl₂ molecules.", "Our list of phases has no other structure of this formula, so none was compared.", "Without spin–orbit coupling, the gap in r²SCAN+rVV10 of a halide of Tl or Pb is typically about 10% too narrow."], "values": {"formation_energy_eV_per_atom": -1.449, "energy_above_hull_meV_per_atom": 58, "cohesive_energy_eV_per_atom": 3.23, "band_gap_eV": 1.78, "gap_is_direct": false, "least_direct_gap_eV": 1.8, "density_g_per_cm3": 3.56, "volume_Å3_per_atom": 29.86, "magnetic_order": "none", "formation_energy_with_spin_orbit_eV_per_atom": -1.431, "band_gap_with_spin_orbit_eV": 1.73, "least_direct_gap_with_spin_orbit_eV": 1.75, "dimensions_of_bonding": 3, "is_polar": false, "nearest_neighbours_Å": {"Ge–Cl": 2.42, "Rb–Cl": 3.21, "Tl–Cl": 3.59}, "neighbours": {"Rb": "9 Cl at 3.21 to 3.84 Å", "Tl": "12 Cl (4 at 3.59, 4 at 3.63 and 4 at 3.68 Å) [TlCl₁₂ cuboctahedron]", "Ge": "6 Cl at 2.42 to 2.80 Å [GeCl₆ octahedron, uneven bonds, angles 85 to 94°]", "Cl1": "2 Ge at 2.64 Å (180° apart) and 4 Tl at 3.68 Å", "Cl2": "1 Ge at 2.61 Å and 5 Rb at 3.21 to 3.84 Å", "Cl3": "2 Ge at 2.42 and 2.80 Å (173° apart), 2 Rb at 3.43 and 3.46 Å and 2 Tl at 3.59 and 3.63 Å"}, "lowest_mixture_of_other_formulas": [{"formula": "RbGeCl3", "space_group": "P2_1/m", "share_of_atoms": 0.833, "formation_energy_eV_per_atom": -1.565, "structure_is_from": "the Materials Project"}, {"formula": "TlCl", "space_group": "Pm-3m", "share_of_atoms": 0.167, "formation_energy_eV_per_atom": -1.214, "structure_is_from": "the Materials Project"}], "energy_above_that_mixture_meV_per_atom": 58}, "structure": {"cell": {"a": 7.37, "b": 7.37, "c": 13.62, "beta": 104.35}, "sites": [["Rb", "4i", 0.1745, 0, 0.3595], ["Tl", "2a", 0, 0, 0], ["Ge", "4i", 0.3928, 0, 0.8004], ["Cl", "2b", 0, 0.5, 0], ["Cl", "4i", 0.291, 0, 0.6029], ["Cl", "8j", 0.1714, 0.2366, 0.8108]], "relaxed_in": "r²SCAN+rVV10", "before_relaxation": {"source": "a calculated one from the Alexandria database", "space_group": "C2/m", "cell": {"a": 7.581, "b": 7.506, "c": 13.974, "beta": 105.1}, "sites": [["Rb", "4i", 0.1779, 0, 0.3622], ["Tl", "2a", 0, 0, 0], ["Ge", "4i", 0.3888, 0, 0.7999], ["Cl", "2b", 0, 0.5, 0], ["Cl", "4i", 0.2956, 0, 0.6054], ["Cl", "8j", 0.1686, 0.238, 0.8067]]}}, "notes_on_the_results": {"notes": ["Through its 12 Cl, Tl shares faces with 4 Tl and 8 Ge, and corners with 4 Tl. Through its 6 Cl, Ge shares faces with 4 Tl, and corners with 5 Ge (Ge–Cl–Ge 173 to 180°). That count leaves out Rb.", "No moments survive from a start with parallel spins.", "The band gap is indirect, from the zone-boundary point k = (0, 1, 0) to the zone-boundary point k = (1, 0, −0.5). At their nearest, the two edges' k-points lie 0.24 Å⁻¹ apart. The least direct gap lies at the zone-boundary point k = (1, 0, −0.5). Here k is in the reciprocal axes of the conventional cell."], "on_the_method": {"known_error": "On compounds with a large volume per atom in our tests, it missed measured formation enthalpies by 0.06 eV per atom and volumes by 1.7% on average. Its competing phases and elements may have used any of our builds. Put on one zero, their energies agreed within 0.13 meV per atom in nine of ten, but about one magnetic run in fifty ended in another state."}}, "run_times": {"relaxation_and_ground_state": ["The learned potential PET-MAD, first guess at the structure, which DFT may not use (12 atoms): 13 s on 4 vCPUs (AMD EPYC).", "Our DFT code, r²SCAN+rVV10 single point, 2 runs (12 atoms, 24 k-points): 5 s and 8 s (spin-polarised) on 4 vCPUs (AMD EPYC).", "Our DFT code, r²SCAN+rVV10 relaxation, 2 runs (12 atoms): 6 s (120 k-points, 2 steps) and 11 s (24 k-points, 9 steps) on 16 vCPUs (AMD EPYC).", "Our DFT code, r²SCAN+rVV10 single point with band energies, 2 runs (12 atoms, 24 k-points): 5 s (bands at 30 k-points) and 6 s (bands at 78 k-points) on 16 vCPUs (AMD EPYC).", "Our DFT code, r²SCAN+rVV10 single point with band energies, 2 runs (12 atoms, 24 k-points): 7 s (bands at 23 k-points) and 7 s (bands at 15 k-points) on 4 vCPUs (AMD EPYC).", "Our DFT code, r²SCAN+rVV10+SOC single point with band energies (12 atoms, 24 k-points, bands at 9 k-points): 6 s on 16 vCPUs (AMD EPYC).", "Together these used 12 vCPU-minutes."]}}